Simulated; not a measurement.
{"formula": "La2MgIrO6", "space_group": "R-3", "property": "Mössbauer parameters", "of": {"nucleus": "193Ir"}, "method": {"name": "r²SCAN", "program": "dft", "known_error": "These runs use the DFT code's usual PAW data, as the ground state did."}, "notes": ["The hyperfine field rests on the calculated magnetic order, leaves out its orbital and dipolar parts, which can be as large, and isn't given as a value. It has hardly been tested at this nucleus, and may be several times off.", "Spin–orbit coupling is left out, which can move the gradients at and beside Ir. In our tests it moved some heavy elements' by next to nothing, and Bi's in Bi₂Se₃ by over half.", "The gradients are those of the magnetic state, whose order, uneven filling of the orbitals or slight distortion can give a site a gradient or an asymmetry that the structure's symmetry forbids.", "The gradient at Ir depends on how its open d shell is filled, which spin–orbit coupling, left out here, can change. In our tests on four salts of Fe with nearly degenerate d orbitals, the splittings were mostly 1.6 to 3 times too large.", "Where the asymmetry is near 1, the signs and Vzz's axis say little.", "The remaining notes are on the crystal's structure and ground state.", "Without a U, r²SCAN can turn an insulating oxide or halide with moments into a metal.", "The magnetic orders were compared without spin–orbit coupling, which is strong on Ir, and can change which is lowest.", "r²SCAN can give a metal moments that are too large, or that the real one lacks, and can choose the wrong order."], "caution": "The crystal's structure or ground state is in some doubt; see the notes after the results.", "structure": {"cell": {"a": 5.669, "c": 13.288}, "sites": [["La", "6c", 0, 0, 0.2511], ["Mg", "3a", 0, 0, 0], ["Ir", "3b", 0, 0, 0.5], ["O", "18f", 0.0019, 0.4247, 0.2489]], "relaxed_in": "r²SCAN", "starting_structure": "a calculated one from the Alexandria database"}, "values": {"sites": {"Ir": {"isomer_shift_mm_per_s": -0.93, "quadrupole_splitting_mm_per_s": -4.49, "Vzz_1e21_V_per_m2": -26.0, "asymmetry": 0.87, "Vzz_axis": "at 77° to its shortest bond (to O)", "contact_hyperfine_field_T": null}}}, "ground_state": {"method": "r²SCAN", "program": "dft", "energy_above_hull_meV_per_atom": 7, "magnetic_order": "ferromagnetic", "kind_of_order_is_decided_in_this_method": false}, "notes_on_the_results": {"notes": ["The parameters are for atoms at rest. Velocities are for the γ ray of 73 keV. The splitting has the sign of eQVzz, for the ground level's tabulated quadrupole moment Q of +751 mb (Stone, IAEA, INDC(NDS)-0833, 2021).", "At Ir the calculation gives a contact hyperfine field of −34.4 T, counted as positive along the crystal's net spin moment.", "By Löwdin's projections in the DFT code, Ir's d orbitals hold 7.02 electrons, and dxy + dx²−y² − (dxz + dyz)/2 − dz² is −0.49, with z along the axis of Vzz. These counts move charge from anions to cations, so they compare only between sites with like neighbours, and to about 0.03 electron. A positive imbalance makes Vzz more positive, but uneven p orbitals, which aren't counted, often outweigh it.", "The isomer shift is against Ir metal, from the density at the nucleus by a straight line that is fitted to the measured shifts of 7 sites. So few sites make the known error itself unsure, and five of them are complex ions, which we calculated in salts of our own choice.", "The remaining notes are on the crystal's structure and ground state.", "The crystal lies 7 meV per atom above another structure of this formula, one from the Materials Project in space group P2_1/c.", "The magnetic order is undecided, since the lowest states are too close to rank with confidence.", "A distortion to a lower symmetry strains the crystal by up to 1.0% and shifts atoms by up to 0.05 Å, which is averaged out in the structure that is given.", "We don't give the band gap with spin–orbit coupling, which is in doubt."]}, "run_times": {"this_property": ["r²SCAN single point with electric field gradients (10 atoms, 15×15×15 k-mesh, spin-polarised): 9.0 min on 16 vCPUs (Intel Xeon).", "r²SCAN single point with electric field gradients on a coarser k-mesh as a check (10 atoms, 1,584 k-points, spin-polarised): 3.8 min on 16 vCPUs (Intel Xeon).", "r²SCAN single point (10 atoms, 9×9×9 k-mesh, spin-polarised): 89 s on 16 vCPUs (AMD EPYC).", "Together these used 3.8 vCPU-hours."]}}